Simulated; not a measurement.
{"material": "Hf0.5Zr0.5O2 with uncompensated vacancies on 1.56% of the O sites, as a (001) film at 0% biaxial strain", "series": ["Hf0.5Zr0.5O2 with n uncompensated anion vacancies, in a cell of 32 formula units, as a (001) film at 0% strain: the number n changes", "Fluorite oxides with 1 uncompensated anion vacancy, in a cell of 32 formula units, as a (001) film at 0% strain: the host changes", "Hf0.5Zr0.5O2 with 1 uncompensated anion vacancy, in a cell of 32 formula units, as a (001) film: the strain changes"], "method": "Plane-wave PAW DFT in our DFT code, with static nuclei, in a neutral periodic cell of 32 formula units, Hf16Zr16O63. Structures were searched with the learned potential PET-MAD, which also proposed the steps, and relaxed on r²SCAN+rVV10's forces at the k-point (¼, ¼, ¼). Values in r²SCAN, PBEsol and LDA are each relaxed again in that functional, on its own lattice, and HSE06's are single points on the r²SCAN+rVV10 structures. Energies, gaps and charges are taken on four k-points that include Γ, after a search for lower electronic states, which also tries spin in the main method, and in the others if the gap is narrow. A gap is between the last filled and the first empty level there, a defect's included. The smooth cutoff is centred at 570 eV, or 510 eV in HSE06. The film is a bulk cell with no surfaces, whose plane is held at this strain from the same composition's stress-free polar phase (positive is tensile). It can stretch and shear out of that plane. The polar phase's long axis is a, its polar and spacer layers alternate along b, and its polar axis is c. Space groups are those of the pure oxides. Each phase was tested for a plateau by relaxing its atoms further, towards 0.001 eV/Å, and then its cell if they moved, and any fall of over 0.5 meV per formula unit was kept. The cations are in one fixed quasi-random arrangement. Coordinations are Hoppe's effective ones, with their weighted bond lengths. Uncompensated vacancies were put in one at a time, and r²SCAN+rVV10 tried each on every distinct site of each stress-free phase. The search for the tetragonal phase leans against forms in which Hf and Zr lose their eighth bond, and of two searches for a sevenfold phase, one that keeps it whole is preferred to one that half collapses. Each rival phase is clamped to the same plane, in the lowest of the orientations that fit it best. The polar phase has the film's named orientation, and is listed again in its own lowest one, which is the fair match for its rivals. Lattices are in the first one's axes. The orientations that are tried follow the pure phase's shape and symmetry, so with dopants or vacancies an untried one can lie lower. The other methods keep the main one's orientations, which needn't be their lowest, as the functionals differ in how far they favour a denser one. A phase that wasn't found may last in an orientation that fits less well. Two cells' levels are lined up by the mean electrostatic potential at their O atoms. There is no vibrational, surface or interface energy.", "known_errors": ["The checks against measurements give mean differences, for r²SCAN+rVV10 unless another method is named. Our marks were set beforehand. A value's is in brackets, and changes between compositions or stresses have to be within 50% of their size, with 80% going the right way.", "The polar phase's lattice constants, against measured ones of HfO2 with Ce, Y or Zr and of ZrO2: 0.6% off on 16 values (mark 1%). This met our marks.", "The HSE06 gap, against a film of Hf0.5Zr0.5O2: 6% too high on 1 value (mark 10%). This met our marks.", "The tetragonal phase's energy over the monoclinic's at 0 K, against the heats of that change in hot HfO2 and ZrO2: 28% too high on 2 values (mark 30%); the change is 98% off. This missed our marks.", "Whether the dopants with which one lab found a high remanent polarisation (Y, La, Sr, Ba, Nd, Sm and Er) favour polar over monoclinic HfO2, at 6.25%, more than those with a low one (Al, Ga, In, Mg, Co and Ni): 42 of 42 pairs go the right way. This met our marks. The order within either group wasn't tested.", "Which way HfO2's phases move with more Y, Sr, Ba, Mg or Ce, against experiment: 5 of 6 go the right way. This met our marks. The wrong one is Mg's.", "Other dopants weren't checked, nor the effects of vacancies or strain.", "VASP's r²SCAN+rVV10 differs by 6% on 23 energies (of 36 meV per formula unit on average).", "In undoped crystals, on 33 energies (of 47 meV per formula unit on average), the differences from the RPA are 6% for r²SCAN+rVV10, 33% for r²SCAN, 13% for PBEsol, 35% for LDA and 50% for HSE06.", "A doped cell's stress-free phases are searched twice, the second time harder. So a lower form may remain.", "Another quasi-random arrangement of the dopants changed 84 energies between phases by 24% on average, and 28 meV per formula unit at most."], "energy_over_the_polar_phase_meV_per_formula_unit": {"monoclinic (P2₁/c)": {"r²SCAN+rVV10": -28.9, "r²SCAN": -42.9, "PBEsol": -45.1, "LDA": -34.0, "HSE06": -50.3, "methods_agree_on_the_sign": "yes"}, "antipolar orthorhombic (Pbca)": {"r²SCAN+rVV10": -17.8, "r²SCAN": -13.9, "PBEsol": -15.4, "LDA": -17.5, "HSE06": -11.1, "methods_agree_on_the_sign": "yes"}, "tetragonal (P4₂/nmc)": {"r²SCAN+rVV10": 56.6, "r²SCAN": 57.5, "PBEsol": 55.0, "LDA": 48.2, "HSE06": 55.9, "methods_agree_on_the_sign": "yes"}, "best-oriented polar": {"r²SCAN+rVV10": 0.0, "r²SCAN": 0.0, "PBEsol": 0.0, "LDA": 0.0, "HSE06": 0.0, "methods_agree_on_the_sign": "too close to tell"}}, "lowest_of_these": {"r²SCAN+rVV10": "monoclinic", "r²SCAN": "monoclinic", "PBEsol": "monoclinic", "LDA": "monoclinic", "HSE06": "monoclinic"}, "changes": {"from": "Hf0.5Zr0.5O2 with uncompensated vacancies on 1.56% of the O sites, stress-free", "the monoclinic (P2₁/c) phase's energy over that of the polar phase in the film's named orientation, in meV per formula unit": {"r²SCAN+rVV10": 3.9, "r²SCAN": 6.6, "PBEsol": 5.0, "LDA": 3.8, "HSE06": 9.0, "methods_agree_on_the_sign": "yes"}, "the antipolar orthorhombic (Pbca) phase's energy over that of the polar phase in the film's named orientation, in meV per formula unit": {"r²SCAN+rVV10": 0.4, "r²SCAN": 0.7, "PBEsol": 0.3, "LDA": 0.1, "HSE06": 1.0, "methods_agree_on_the_sign": "too close to tell"}, "the tetragonal (P4₂/nmc) phase's energy over that of the polar phase in the film's named orientation, in meV per formula unit": {"r²SCAN+rVV10": 5.3, "r²SCAN": 3.7, "PBEsol": 6.2, "LDA": 10.8, "HSE06": 4.7, "methods_agree_on_the_sign": "yes"}, "the polar phase's gap, in eV": {"r²SCAN+rVV10": 0.0, "r²SCAN": 0.0, "PBEsol": -0.01, "LDA": -0.01, "HSE06": -0.01, "methods_agree_on_the_sign": "too close to tell"}, "the polar phase's last filled and first empty levels, in eV": {"HSE06": [0.0, 0.0]}}, "phases": {"polar orthorhombic (Pca2₁)": {"search": "PET-MAD relaxed 1 start, of which 1 kept this phase, and r²SCAN+rVV10 refined 2.", "r²SCAN+rVV10": {"a_b_c_A": [5.249, 5.04, 5.054], "angles_deg": [89.9, 90.0, 90.0], "volume_per_cation_site_A3": 33.43, "by_element": {"Hf": {"coordination": 6.8, "bond_A": 2.133, "bader_charge_e": 2.73}, "Zr": {"coordination": 6.5, "bond_A": 2.143, "bader_charge_e": 2.62}, "O": {"coordination": 3.4, "bond_A": 2.136, "bader_charge_e": -1.36}}, "mean_anion_shifts_from_fluorite_A": {"tetragonal_along_a": 0.359, "polar_along_c": 0.296, "antipolar_along_c": 0.292}, "mean_stress_in_the_plane_GPa": 0.0, "rms_shift_from_the_pure_phase_A": 0.04}, "r²SCAN": {"a_b_c_A": [5.264, 5.052, 5.07], "angles_deg": [89.9, 90.0, 90.0]}, "PBEsol": {"a_b_c_A": [5.241, 5.034, 5.047], "angles_deg": [89.9, 90.0, 90.0]}, "LDA": {"a_b_c_A": [5.197, 4.997, 5.004], "angles_deg": [89.9, 90.0, 90.0]}, "gap_eV": {"r²SCAN+rVV10": 1.78, "r²SCAN": 1.76, "PBEsol": 1.43, "LDA": 1.4, "HSE06": 2.41}, "lowest_sites_found": [{"what": "anion vacancy", "bonded_sites": ["Zr", "Zr", "Zr", "Zr"]}]}, "monoclinic (P2₁/c)": {"search": "PET-MAD relaxed 4 starts, of which 4 kept this phase, and r²SCAN+rVV10 refined 5.", "r²SCAN+rVV10": {"a_b_c_A": [5.249, 5.04, 5.247], "angles_deg": [98.6, 90.1, 90.0], "volume_per_cation_site_A3": 34.31, "by_element": {"Hf": {"coordination": 6.7, "bond_A": 2.127, "bader_charge_e": 2.72}, "Zr": {"coordination": 6.5, "bond_A": 2.136, "bader_charge_e": 2.6}, "O": {"coordination": 3.4, "bond_A": 2.131, "bader_charge_e": -1.35}}, "mean_stress_in_the_plane_GPa": -0.8}, "r²SCAN": {"a_b_c_A": [5.264, 5.052, 5.281], "angles_deg": [98.8, 90.1, 90.0]}, "PBEsol": {"a_b_c_A": [5.241, 5.034, 5.26], "angles_deg": [98.9, 90.1, 90.0]}, "LDA": {"a_b_c_A": [5.197, 4.997, 5.207], "angles_deg": [98.9, 90.1, 90.0]}, "gap_eV": {"r²SCAN+rVV10": 1.74, "r²SCAN": 1.7, "PBEsol": 1.3, "LDA": 1.26, "HSE06": 2.38}, "last_filled_and_first_empty_levels'_shifts_from_the_polar_phase_eV": {"HSE06": [-0.06, -0.09]}, "lowest_sites_found": [{"what": "anion vacancy", "bonded_sites": ["Zr", "Zr", "Zr", "Zr"]}]}, "antipolar orthorhombic (Pbca)": {"search": "PET-MAD relaxed 2 starts, of which 2 kept this phase, and r²SCAN+rVV10 refined 3.", "r²SCAN+rVV10": {"a_b_c_A": [5.249, 5.04, 5.013], "volume_per_cation_site_A3": 33.16, "by_element": {"Hf": {"coordination": 6.9, "bond_A": 2.135, "bader_charge_e": 2.73}, "Zr": {"coordination": 6.6, "bond_A": 2.144, "bader_charge_e": 2.61}, "O": {"coordination": 3.4, "bond_A": 2.138, "bader_charge_e": -1.36}}, "mean_stress_in_the_plane_GPa": -0.3}, "r²SCAN": {"a_b_c_A": [5.264, 5.052, 5.027]}, "PBEsol": {"a_b_c_A": [5.241, 5.034, 5.008]}, "LDA": {"a_b_c_A": [5.197, 4.997, 4.97]}, "gap_eV": {"r²SCAN+rVV10": 1.8, "r²SCAN": 1.78, "PBEsol": 1.43, "LDA": 1.39, "HSE06": 2.44}, "last_filled_and_first_empty_levels'_shifts_from_the_polar_phase_eV": {"HSE06": [-0.03, 0.0]}, "lowest_sites_found": [{"what": "anion vacancy", "bonded_sites": ["Zr", "Zr", "Zr", "Zr"]}]}, "tetragonal (P4₂/nmc)": {"search": "PET-MAD relaxed 1 start, of which 1 kept this phase, and r²SCAN+rVV10 refined 2.", "r²SCAN+rVV10": {"a_b_c_A": [5.249, 5.04, 5.058], "angles_deg": [90.2, 90.0, 90.0], "volume_per_cation_site_A3": 33.46, "by_element": {"Hf": {"coordination": 6.4, "bond_A": 2.133, "bader_charge_e": 2.74}, "Zr": {"coordination": 6.3, "bond_A": 2.148, "bader_charge_e": 2.62}, "O": {"coordination": 3.2, "bond_A": 2.14, "bader_charge_e": -1.36}}, "mean_stress_in_the_plane_GPa": 1.1, "rms_shift_from_the_pure_phase_A": 0.04, "share_of_Hf_and_Zr_with_eight_bonds_of_those_that_vacancies_allow": 1}, "r²SCAN": {"a_b_c_A": [5.264, 5.052, 5.071], "angles_deg": [90.2, 90.1, 90.0]}, "PBEsol": {"a_b_c_A": [5.241, 5.034, 5.05], "angles_deg": [90.2, 90.0, 90.0]}, "LDA": {"a_b_c_A": [5.197, 4.997, 5.006], "angles_deg": [90.2, 90.1, 90.0]}, "gap_eV": {"r²SCAN+rVV10": 1.65, "r²SCAN": 1.66, "PBEsol": 1.32, "LDA": 1.25, "HSE06": 2.3}, "last_filled_and_first_empty_levels'_shifts_from_the_polar_phase_eV": {"HSE06": [0.23, 0.12]}, "lowest_sites_found": [{"what": "anion vacancy", "bonded_sites": ["Zr", "Zr", "Zr", "Zr"]}]}, "best-oriented polar": {"search": "PET-MAD relaxed 2 starts, of which 2 kept this phase, and r²SCAN+rVV10 refined 3.", "r²SCAN+rVV10": {"a_b_c_A": [5.249, 5.04, 5.054], "angles_deg": [89.9, 90.0, 90.0], "volume_per_cation_site_A3": 33.43, "by_element": {"Hf": {"coordination": 6.8, "bond_A": 2.133, "bader_charge_e": 2.73}, "Zr": {"coordination": 6.5, "bond_A": 2.143, "bader_charge_e": 2.62}, "O": {"coordination": 3.4, "bond_A": 2.136, "bader_charge_e": -1.36}}, "mean_stress_in_the_plane_GPa": 0.0}, "r²SCAN": {"a_b_c_A": [5.264, 5.052, 5.07], "angles_deg": [89.9, 90.0, 90.0]}, "PBEsol": {"a_b_c_A": [5.241, 5.034, 5.047], "angles_deg": [89.9, 90.0, 90.0]}, "LDA": {"a_b_c_A": [5.197, 4.997, 5.004], "angles_deg": [89.9, 90.0, 90.0]}, "gap_eV": {"r²SCAN+rVV10": 1.78, "r²SCAN": 1.76, "PBEsol": 1.43, "LDA": 1.4, "HSE06": 2.41}, "last_filled_and_first_empty_levels'_shifts_from_the_polar_phase_eV": {"HSE06": [0.0, 0.0]}}, "non-polar orthorhombic (Pbcn)": {"not_found": "It wasn't found without stress, so it wasn't tried as a film."}}, "r²SCAN+rVV10_structure_of_the_polar_phase": {"cell_A": [[10.499, 0.0, 0.0], [0.0, 10.079, 0.0], [-0.001, 0.023, 10.108]], "fractional_positions": {"Hf": "0.0158 0.0087 0.0002; 0.0159 0.0092 0.4998; 0.9830 0.2397 0.7490; 0.0159 0.5083 0.5009; 0.9836 0.7411 0.2496; 0.2662 0.2424 0.5004; 0.2666 0.7410 0.5004; 0.4839 0.2418 0.2507; 0.4839 0.2411 0.7499; 0.5163 0.5087 0.0010; 0.5160 0.5088 0.5001; 0.4843 0.7403 0.2508; 0.7340 0.0087 0.7500; 0.7663 0.2402 0.9993; 0.7655 0.2411 0.5003; 0.7664 0.7414 0.0008", "Zr": "0.9843 0.2421 0.2499; 0.0128 0.5088 0.9966; 0.9857 0.7408 0.7513; 0.2342 0.0087 0.2512; 0.2335 0.0093 0.7479; 0.2656 0.2425 0.9992; 0.2336 0.5090 0.2488; 0.2335 0.5072 0.7507; 0.2671 0.7430 0.0010; 0.5164 0.0093 0.0004; 0.5154 0.0091 0.4995; 0.4843 0.7414 0.7495; 0.7347 0.0087 0.2500; 0.7345 0.5083 0.2501; 0.7340 0.5074 0.7501; 0.7667 0.7419 0.5006", "O": "0.1330 0.1436 0.1244; 0.1170 0.1456 0.3761; 0.1318 0.1462 0.6242; 0.1159 0.1451 0.8749; 0.0658 0.4117 0.1847; 0.1838 0.4123 0.4346; 0.0641 0.4094 0.6809; 0.1834 0.4149 0.9339; 0.1310 0.6457 0.1197; 0.1169 0.6467 0.3765; 0.1335 0.6474 0.6320; 0.0656 0.9104 0.1814; 0.1841 0.9114 0.4345; 0.0640 0.9128 0.6808; 0.1815 0.9082 0.9281; 0.3839 0.1068 0.1257; 0.3667 0.1075 0.3754; 0.3833 0.1063 0.6248; 0.3669 0.1063 0.8750; 0.3159 0.3393 0.1823; 0.4333 0.3405 0.4313; 0.3146 0.3356 0.6826; 0.4337 0.3417 0.9296; 0.3845 0.6052 0.1255; 0.3670 0.6059 0.3755; 0.3833 0.6051 0.6241; 0.3626 0.6079 0.8754; 0.3159 0.8384 0.1847; 0.4337 0.8387 0.4318; 0.3159 0.8398 0.6797; 0.4352 0.8407 0.9316; 0.6333 0.1464 0.1257; 0.6169 0.1469 0.3756; 0.6331 0.1456 0.6258; 0.6179 0.1459 0.8750; 0.5647 0.4111 0.1813; 0.6833 0.4108 0.4332; 0.5642 0.4105 0.6815; 0.6838 0.4105 0.9338; 0.6327 0.6459 0.1255; 0.6161 0.6450 0.3757; 0.6330 0.6438 0.6255; 0.6159 0.6441 0.8767; 0.5653 0.9109 0.1837; 0.6845 0.9119 0.4333; 0.5659 0.9120 0.6831; 0.6860 0.9109 0.9322; 0.8833 0.1050 0.1240; 0.8668 0.1065 0.3760; 0.8822 0.1043 0.6247; 0.8672 0.1026 0.8748; 0.8151 0.3388 0.1798; 0.9325 0.3411 0.4328; 0.8146 0.3371 0.6820; 0.9332 0.3363 0.9294; 0.8821 0.6066 0.1262; 0.8683 0.6056 0.3759; 0.8842 0.6045 0.6255; 0.8669 0.6062 0.8758; 0.8154 0.8385 0.1821; 0.9343 0.8410 0.4298; 0.8148 0.8384 0.6843; 0.9368 0.8365 0.9361"}}, "run_times": ["one phase's search with PET-MAD, and its r²SCAN+rVV10 relaxations in our DFT code, 5 runs (96 atoms): 59 to 85 s each on 4 vCPUs (AMD EPYC).", "r²SCAN+rVV10 single points in our DFT code with a vacancy on each distinct site, and relaxations with steps from PET-MAD, 4 runs (95 atoms): 2,532 to 3,809 s each on 4 vCPUs (AMD EPYC).", "tighter r²SCAN+rVV10 relaxations of the phases in our DFT code, 6 runs (95 atoms): 46 to 232 s each on 8 vCPUs (AMD EPYC, Intel Xeon).", "one phase's r²SCAN+rVV10 relaxations in our DFT code as a clamped film, with starts and steps from PET-MAD, 5 runs (95 atoms): 269 to 941 s each on 8 vCPUs (AMD EPYC, Intel Xeon).", "r²SCAN+rVV10 single points in our DFT code with a vacancy on each distinct site, and relaxations with steps from PET-MAD (95 atoms): 2,154 s on 8 vCPUs (AMD EPYC).", "r²SCAN+rVV10 single points in our DFT code, with a search for lower electronic states and Bader charges (95 atoms): 2,815 s on 8 vCPUs (Intel Xeon).", "the phases, bands and saddle relaxed again in r²SCAN, in our DFT code, with steps from PET-MAD (95 atoms): 8,577 s on 8 vCPUs (Intel Xeon).", "tighter r²SCAN relaxations of the phases in our DFT code (95 atoms): 490 s on 8 vCPUs (Intel Xeon).", "r²SCAN single points in our DFT code, with a search for lower electronic states (95 atoms): 841 s on 8 vCPUs (AMD EPYC 9755).", "the phases, bands and saddle relaxed again in PBEsol, in our DFT code, with steps from PET-MAD (95 atoms): 4,589 s on 8 vCPUs (Intel Xeon).", "tighter PBEsol relaxations of the phases in our DFT code (95 atoms): 359 s on 8 vCPUs (Intel Xeon).", "PBEsol single points in our DFT code, with a search for lower electronic states (95 atoms): 174 s on 8 vCPUs (AMD EPYC 9755).", "the phases, bands and saddle relaxed again in LDA, in our DFT code, with steps from PET-MAD (95 atoms): 6,691 s on 8 vCPUs (Intel Xeon).", "tighter LDA relaxations of the phases in our DFT code (95 atoms): 325 s on 8 vCPUs (Intel Xeon).", "LDA single points in our DFT code, with a search for lower electronic states (95 atoms): 150 s on 8 vCPUs (AMD EPYC).", "HSE06 single points in our DFT code, with a search for lower electronic states (95 atoms): 71 s on one H100."]}